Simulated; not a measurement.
{"formula": "Cr2O5", "space_group": "P2_12_12_1", "property": "magnetic ground state among collinear orders", "method": {"name": "r²SCAN+U (U = 1 eV on Cr)", "program": "dft", "known_error": "On oxides and halides with a U in our tests, it told rightly whether a magnet has a net moment or is an antiferromagnet in 158 of 184, missed measured ordered moments by 0.3 μB on average, and gave an order to 10 of 11 that really have none. Its competing phases and elements may have used any of our builds. Put on one zero, their energies agreed within 0.13 meV per atom in nine of ten, but about one magnetic run in fifty ended in another state."}, "notes": ["The moments are spins alone, and a site's is that within a sphere whose radius is about 0.4 of its atom's shortest bond.", "A label such as Cr1 counts that element's sites, in the structure's order."], "caution": "Some of these results are doubtful; see the notes after them.", "structure": {"cell": {"a": 4.854, "b": 8.609, "c": 9.212}, "sites": [["Cr", "4a", 0.1023, 0.03, 0.2798], ["Cr", "4a", 0.1166, 0.6573, 0.911], ["O", "4a", 0.038, 0.0089, 0.455], ["O", "4a", 0.0786, 0.3144, 0.5194], ["O", "4a", 0.1809, 0.1037, 0.7268], ["O", "4a", 0.1844, 0.5166, 0.3135], ["O", "4a", 0.2298, 0.2051, 0.259]], "relaxed_in": "r²SCAN+U (U = 1 eV on Cr)", "starting_structure": "a calculated one from the Materials Project"}, "values": {"magnetic_order": "ferromagnetic", "kind_of_order_is_decided_in_this_method": false, "net_moment_μB_per_formula_unit": 2.0, "magnetisation_T": 0.24, "site_moments_μB": {"Cr1": 0.12, "Cr2": 1.79, "O2": -0.31}, "list_of_orders": [{"order": "parallel spins", "energy_meV_per_magnetic_atom": 0}, {"order": "spins opposed in none of the Cr2–Cr2 pairs at 3.34 Å and half at 5.35 Å", "energy_meV_per_magnetic_atom": 1.9}, {"order": "spins opposed in none of the Cr2–Cr2 pairs at 3.34 Å and all at 5.35 Å", "energy_meV_per_magnetic_atom": 3.7}, {"order": "spins opposed in half of the Cr2–Cr2 pairs at 3.34 Å and half at 5.35 Å", "energy_meV_per_magnetic_atom": 104}, {"order": "spins opposed in all of the Cr2–Cr2 pairs at 3.34 Å and all at 5.35 Å", "energy_meV_per_magnetic_atom": 204}]}, "ground_state": {"method": "r²SCAN+U", "program": "dft", "energy_above_hull_meV_per_atom": 60}, "notes_on_the_results": {"notes": ["By their coarse meshes of k-points, the list's energies can be several meV off.", "The magnetic order is undecided, since the lowest states are too close to rank with confidence. The values are for one of them.", "This is the lowest state found from 14 collinear starts. The list's distances and energies, per magnetic atom, are from rougher runs with fewer k-points, on the structure relaxed from parallel spins. In the rougher runs, an opposed order at +1.9 meV per magnetic atom has a gap in r²SCAN+U that is 0.08 eV wider than parallel spins'. The list leaves out further states, from +132 up. The atoms that count as magnetic here are half of the Cr.", "The electrons with a U may settle in several states, and this is the lowest that a search found in this cell.", "In our tests on oxides of tetravalent or pentavalent Cr, so narrow a gap in r²SCAN with a U was typically a quarter of HSE06's. So it may be several times too narrow, though the only one that we could set against measurement was too wide."]}}